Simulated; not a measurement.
{"formula": "LaAlTeO6", "space_group": "P-31c", "property": "phonon spectrum", "method": {"name": "harmonic phonons by finite displacements in r²SCAN", "program": "The DFT code for the forces and phonopy 4.13 for the interpolation, with our own scripts for the force constants and sums", "known_error": "In our tests of r²SCAN on insulators without moments, the highest optical frequency at Γ, without any longitudinal shift, was typically 1.3% from the measured one (91 crystals) and the entropy at 298 K 1.2% (62), with nine in ten within about 6 and 4%, but one soft polar mode was 30% too low."}, "notes": ["The force constants are from frozen waves at 4 distinct wavevectors, on a superlattice that is at least 10 Å across.", "The LO–TO splitting is from Born charges and ε∞ found by perturbation theory with r²SCAN.", "The sums over the modes are given whether or not the crystal survives to each temperature, and leave out anharmonicity and thermal expansion.", "An instability between the calculated wavevectors could be missed, as could a weak one to a uniform strain.", "The Debye temperature is that of a Debye spectrum with the same mean frequency, and can lie far from the usual one, which rests on the sound waves.", "The dispersion's lines are in the reciprocal axes of the conventional cell, and run from Γ up to the wave that doubles the primitive cell. A point with * is interpolated, which is least sure for the lowest branches, and can make a real mode imaginary. At ζ = 0 the longitudinal modes have their shift for that direction.", "The values leave out spin–orbit coupling.", "The remaining notes are on the crystal's structure and ground state.", "The gap in r²SCAN is typically 20 to 30% too narrow, by our tests."], "structure": {"cell": {"a": 5.069, "c": 10.484}, "sites": [["La", "2b", 0, 0, 0], ["Al", "2c", "1/3", "2/3", 0.25], ["Te", "2d", "2/3", "1/3", 0.25], ["O", "12i", 0.0018, 0.3771, 0.1478]], "relaxed_in": "r²SCAN", "starting_structure": "a calculated one from the Alexandria database"}, "values": {"has_imaginary_modes": false, "highest_frequency_cm-1": 779, "optical_frequencies_at_gamma_cm-1": [88, 88, 93, 93, 119, 119, 137, 144, 192, 221, 221, 243, 245, 245, 246, 315, 324, 326, 326, 339, 339, 345, 350, 413, 413, 429, 429, 458, 458, 458, 458, 525, 525, 534, 534, 546, 585, 585, 586, 600, 600, 621, 623, 649, 686, 686, 696, 696, 730, 731, 779], "frequencies_at_zone_boundary_cm-1": {"M": [39, 65, 80, 100, 103, 108, 125, 126, 149, 158, 184, 196, 212, 221, 242, 255, 264, 265, 287, 298, 299, 299, 342, 345, 347, 351, 391, 395, 422, 444, 481, 485, 494, 496, 510, 514, 532, 536, 581, 582, 596, 615, 628, 640, 646, 647, 652, 652, 684, 686, 728, 731, 739, 741], "A": [51, 51, 51, 51, 90, 90, 112, 112, 112, 112, 195, 195, 233, 233, 233, 233, 246, 246, 331, 331, 333, 333, 333, 333, 351, 351, 421, 421, 421, 421, 458, 458, 458, 458, 530, 530, 530, 530, 588, 588, 592, 592, 592, 592, 622, 622, 691, 691, 691, 691, 730, 730, 779, 779], "L": [73, 73, 84, 84, 98, 98, 123, 123, 155, 155, 189, 189, 217, 217, 247, 247, 268, 268, 291, 291, 300, 300, 342, 342, 352, 352, 392, 392, 434, 434, 483, 483, 496, 496, 512, 512, 534, 534, 581, 581, 609, 609, 627, 627, 647, 647, 652, 652, 688, 688, 730, 730, 739, 739]}, "dispersion_cm-1": {"(ζ, 0, 0)": {"ζ = 0": [0, 0, 0, 88, 88, 93, 93, 119, 137, 144, 155, 192, 221, 222, 243, 245, 245, 246, 315, 324, 326, 337, 339, 339, 345, 350, 413, 429, 429, 431, 458, 458, 458, 470, 525, 534, 534, 546, 582, 585, 586, 600, 600, 621, 623, 649, 651, 686, 696, 696, 730, 731, 758, 779], "ζ = 1/4*": [40, 65, 79, 92, 104, 111, 111, 130, 135, 139, 160, 180, 212, 220, 228, 248, 252, 259, 304, 306, 319, 325, 341, 348, 357, 363, 399, 408, 416, 427, 471, 477, 480, 481, 520, 526, 539, 555, 558, 584, 597, 602, 612, 632, 637, 646, 651, 673, 689, 692, 729, 735, 751, 751], "ζ = 1/2": [39, 65, 80, 100, 103, 108, 125, 126, 149, 158, 184, 196, 212, 221, 242, 255, 264, 265, 287, 298, 299, 299, 342, 345, 347, 351, 391, 395, 422, 444, 481, 485, 494, 496, 510, 514, 532, 536, 581, 582, 596, 615, 628, 640, 646, 647, 652, 652, 684, 686, 728, 731, 739, 741]}, "(ζ, ζ, 0)": {"ζ = 0": [0, 0, 0, 88, 88, 93, 93, 119, 137, 144, 155, 192, 221, 222, 243, 245, 245, 246, 315, 324, 326, 337, 339, 339, 345, 350, 413, 429, 429, 431, 458, 458, 458, 470, 525, 534, 534, 546, 582, 585, 586, 600, 600, 621, 623, 649, 651, 686, 696, 696, 730, 731, 758, 779], "ζ = 1/3*": [80, 80, 89, 89, 119, 132, 138, 138, 159, 159, 162, 168, 217, 227, 227, 227, 268, 268, 281, 281, 295, 295, 357, 357, 364, 372, 398, 403, 418, 418, 476, 476, 499, 499, 500, 502, 535, 540, 582, 582, 615, 620, 620, 640, 640, 650, 650, 650, 689, 689, 723, 728, 738, 738], "ζ = 1/2": [39, 65, 80, 100, 103, 108, 125, 126, 149, 158, 184, 196, 212, 221, 242, 255, 264, 265, 287, 298, 299, 299, 342, 345, 347, 351, 391, 395, 422, 444, 481, 485, 494, 496, 510, 514, 532, 536, 581, 582, 596, 615, 628, 640, 646, 647, 652, 652, 684, 686, 728, 731, 739, 741]}, "(0, 0, ζ)": {"ζ = 0": [0, 0, 0, 88, 88, 93, 93, 119, 119, 137, 192, 193, 221, 221, 245, 245, 245, 246, 324, 326, 326, 339, 339, 343, 345, 350, 413, 413, 429, 429, 458, 458, 458, 458, 525, 525, 534, 534, 585, 585, 586, 589, 600, 600, 621, 623, 686, 686, 696, 696, 730, 731, 779, 779], "ζ = 1/4*": [26, 26, 47, 73, 73, 103, 103, 117, 117, 124, 194, 194, 224, 224, 241, 241, 245, 246, 326, 328, 328, 338, 338, 338, 347, 352, 416, 416, 426, 426, 458, 458, 458, 458, 527, 527, 533, 533, 587, 587, 587, 588, 598, 598, 621, 623, 687, 687, 695, 695, 730, 731, 779, 779], "ζ = 1/2": [51, 51, 51, 51, 90, 90, 112, 112, 112, 112, 195, 195, 233, 233, 233, 233, 246, 246, 331, 331, 333, 333, 333, 333, 351, 351, 421, 421, 421, 421, 458, 458, 458, 458, 530, 530, 530, 530, 588, 588, 592, 592, 592, 592, 622, 622, 691, 691, 691, 691, 730, 730, 779, 779]}}, "density_of_states": {"bin_width_cm-1": 40, "percent_of_modes": [0, 4, 8, 7, 3, 6, 5, 6, 6, 4, 5, 4, 6, 5, 5, 7, 6, 4, 7, 0]}, "mean_frequency_cm-1": 402, "mean_frequency_by_element_cm-1": {"La": 120, "Al": 417, "Te": 266, "O": 469}, "debye_temperature_of_the_mean_frequency_K": 771, "widest_gap_cm-1": 14, "branch_groups": [{"branches": 26, "range_cm-1": [0, 376], "kinetic_energy_percent": {"O": 51, "La": 23, "Te": 17}}, {"branches": 4, "range_cm-1": [384, 444], "kinetic_energy_percent": {"O": 66, "Al": 27}}, {"branches": 24, "range_cm-1": [458, 779], "kinetic_energy_percent": {"O": 83, "Al": 12}}], "zero_point_energy_meV_per_atom": 74.7, "vibrational_free_energy_meV_per_atom": {"50 K": 75, "100 K": 73, "200 K": 65, "298 K": 51, "600 K": -28, "1000 K": -187}, "vibrational_entropy_J_per_K_mol_atoms": {"50 K": 1.3, "100 K": 4.3, "200 K": 11.2, "298 K": 17.5, "600 K": 31.9, "1000 K": 43.9}, "isochoric_heat_capacity_J_per_K_mol_atoms": {"50 K": 2.7, "100 K": 6.6, "200 K": 13.5, "298 K": 17.9, "600 K": 22.7, "1000 K": 24.1}, "isochoric_specific_heat_at_298_K_J_per_g_K": 0.414, "mean_on_site_force_constant_N_per_m": {"La": 156, "Al": 312, "Te": 796, "O": 241}, "rms_displacement_along_one_axis_at_298_K_Å": {"La": 0.078, "Al": 0.068, "Te": 0.059, "O": 0.082}, "rms_displacement_along_one_axis_at_0_K_Å": {"La": 0.035, "Al": 0.044, "Te": 0.028, "O": 0.055}, "rms_displacement_by_axis_at_298_K_Å": {"La": {"c": 0.064, "perpendicular to c": 0.085}, "Al": {"c": 0.077, "perpendicular to c": 0.064}, "Te": {"c": 0.064, "perpendicular to c": 0.056}, "O": {"c": 0.085, "perpendicular to c": 0.081}}}, "ground_state": {"method": "r²SCAN", "program": "dft", "energy_above_hull_meV_per_atom": 0, "magnetic_order": "none"}, "notes_on_the_results": {"notes": ["The optical frequencies at Γ are without the shift of the longitudinal modes, which takes none above the highest.", "The zone's boundary is listed only where a wave doubles the cell. The softest mode there has 61% of its kinetic energy on La, 19% on Te and 17% on O, and moves the atoms mostly perpendicular to c. La moves furthest."]}, "run_times": {"this_property": ["r²SCAN single point (18 atoms, 96 k-points): 14 s on 4 vCPUs (AMD EPYC).", "r²SCAN single point, 47 runs: from 11 s (18 atoms, 96 k-points) to 37 s (36 atoms, 48 k-points) on 16 vCPUs (AMD EPYC), summing to 20 min.", "r²SCAN DFPT permittivity and Born charges with their ground state (18 atoms, 48 k-points, further k-points of its own for the field's response): 14 s on 16 vCPUs (AMD EPYC).", "phonopy, phonon spectrum and thermal properties from given force constants (18 atoms): 7 s on 4 vCPUs (AMD EPYC).", "phonopy, phonon density of states from given force constants (18 atoms): 4 s on 4 vCPUs (AMD EPYC).", "phonopy, phonon dispersion from given force constants (18 atoms): 3 s on 4 vCPUs (AMD EPYC).", "Together these used 5.3 vCPU-hours."]}}